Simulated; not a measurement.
{"formula": "K2GeSe3", "space_group": "P-1", "property": "Bader charges", "method": {"name": "r²SCAN+rVV10, with Bader's analysis of the density", "program": "our DFT code", "known_error": "In our tests on over 100 crystals, our DFT code's and VASP's mean charges of an element differed by 0.01 e in the median, and by about 0.3 e at most, in perchlorates, where our DFT code's match a calculation with all the electrons."}, "notes": ["Sites are numbered by element in the order of the structure's list, and are given only where an element's atoms differ by 0.05 e or more.", "A Bader charge is not an oxidation state: in a salt it's usually smaller, and in an alloy it also counts how the atoms share the space.", "Our own script averages the atoms' charges, and gives any maximum of the density on a bond between two like atoms of a non-metal or metalloid to those atoms.", "The remaining notes are on the crystal's structure and ground state.", "The gap in r²SCAN+rVV10 is typically 20 to 30% too narrow, by our tests."], "values": {"mean_charges_e": {"K": 0.82, "Ge": 1.03, "Se": -0.89}, "charges_of_unlike_sites_e": {"Se1": -0.96, "Se2": -0.77, "Se3": -0.94}, "mean_basin_volumes_Å3": {"K": 22.4, "Ge": 16.0, "Se": 41.2}}, "structure": {"cell": {"a": 6.811, "b": 7.371, "c": 8.497, "alpha": 74.47, "beta": 72.64, "gamma": 66.77}, "sites": [["K", "2i", 0.1004, 0.2023, 0.1176], ["K", "2i", 0.3563, 0.5368, 0.3146], ["Ge", "2i", 0.3594, 0.0596, 0.6872], ["Se", "2i", 0.1564, 0.3874, 0.716], ["Se", "2i", 0.2761, 0.9552, 0.4705], ["Se", "2i", 0.3708, 0.8132, 0.921]], "relaxed_in": "r²SCAN+rVV10", "starting_structure": "a calculated one from the Materials Project"}, "ground_state": {"method": "r²SCAN+rVV10", "program": "our DFT code", "energy_above_hull_meV_per_atom": 0, "magnetic_order": "none"}, "run_times": {"this_property": ["Our DFT code, r²SCAN+rVV10 single point with Bader charges (12 atoms, 120 k-points): 18 s on 16 vCPUs (AMD EPYC)."]}}